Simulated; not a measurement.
{"formula": "ZnBeSe2", "space_group": "P-4m2", "property": "phonon spectrum", "method": {"name": "harmonic phonons by finite displacements in r²SCAN", "program": "The DFT code for the forces and phonopy 4.13 for the interpolation, with our own scripts for the force constants and sums", "known_error": "In our tests of r²SCAN on insulators without moments, the highest optical frequency at Γ, without any longitudinal shift, was typically 1.3% from the measured one (91 crystals) and the entropy at 298 K 1.2% (62), with nine in ten within about 6 and 4%, but one soft polar mode was 30% too low."}, "notes": ["The force constants are from frozen waves at 10 distinct wavevectors, on a superlattice that is at least 15 Å across.", "The LO–TO splitting is from Born charges and ε∞ found by perturbation theory with r²SCAN.", "The optical frequencies at Γ are without the shift of the longitudinal modes.", "The sums over the modes are given whether or not the crystal survives to each temperature, and leave out anharmonicity and thermal expansion.", "An instability between the calculated wavevectors could be missed, as could a weak one to a uniform strain.", "The Debye temperature is that of a Debye spectrum with the same mean frequency, and can lie far from the usual one, which rests on the sound waves.", "The dispersion's lines are in the reciprocal axes of the conventional cell, and run from Γ up to the wave that doubles the primitive cell. A point with * is interpolated, which is least sure for the lowest branches, and can make a real mode imaginary. At ζ = 0 the longitudinal modes have their shift for that direction.", "The remaining notes are on the crystal's structure and ground state.", "The gap in r²SCAN is typically 20 to 30% too narrow, by our tests."], "values": {"has_imaginary_modes": false, "highest_frequency_cm-1": 543, "optical_frequencies_at_gamma_cm-1": [104, 104, 209, 219, 219, 222, 423, 423, 513], "highest_longitudinal_frequency_at_gamma_cm-1": 543, "frequencies_at_zone_boundary_cm-1": {"R": [65, 72, 78, 88, 189, 206, 219, 225, 235, 434, 459, 492], "Z": [68, 68, 98, 98, 125, 150, 216, 216, 261, 417, 417, 542], "X": [73, 97, 112, 117, 172, 174, 216, 221, 250, 428, 457, 466], "M": [81, 99, 99, 136, 197, 217, 220, 220, 238, 380, 490, 490], "A": [98, 121, 121, 160, 182, 194, 215, 215, 255, 381, 465, 465]}, "dispersion_cm-1": {"(ζ, 0, 0)": {"ζ = 0": [0, 0, 0, 104, 107, 209, 219, 222, 229, 423, 477, 513], "ζ = 1/8*": [24, 35, 55, 104, 118, 203, 219, 221, 235, 424, 475, 503], "ζ = 1/4*": [47, 69, 96, 103, 141, 192, 218, 218, 242, 426, 467, 487], "ζ = 3/8*": [65, 98, 100, 115, 160, 183, 217, 219, 248, 427, 458, 474], "ζ = 1/2": [73, 97, 112, 117, 172, 174, 216, 221, 250, 428, 457, 466]}, "(ζ, ζ, 0)": {"ζ = 0": [0, 0, 0, 104, 107, 209, 219, 222, 229, 423, 477, 513], "ζ = 1/8*": [44, 46, 71, 117, 118, 199, 213, 227, 236, 423, 479, 490], "ζ = 1/4": [76, 81, 111, 136, 147, 190, 209, 233, 240, 416, 457, 483], "ζ = 3/8*": [85, 96, 107, 138, 184, 199, 216, 234, 237, 389, 474, 488], "ζ = 1/2": [81, 99, 99, 136, 197, 217, 220, 220, 238, 380, 490, 490]}, "(0, 0, ζ)": {"ζ = 0": [0, 0, 0, 104, 104, 209, 219, 219, 249, 423, 423, 543], "ζ = 1/8*": [23, 23, 38, 104, 104, 203, 219, 219, 251, 422, 422, 543], "ζ = 1/4*": [43, 43, 73, 103, 103, 187, 218, 218, 256, 420, 420, 542], "ζ = 3/8*": [60, 60, 100, 100, 105, 166, 217, 217, 260, 418, 418, 542], "ζ = 1/2": [68, 68, 98, 98, 125, 150, 216, 216, 261, 417, 417, 542]}}, "density_of_states": {"bin_width_cm-1": 40, "percent_of_modes": [1, 9, 21, 7, 13, 19, 7, 0, 0, 2, 7, 11, 5, 0]}, "mean_frequency_cm-1": 231, "mean_frequency_by_element_cm-1": {"Zn": 156, "Be": 435, "Se": 166}, "debye_temperature_of_the_mean_frequency_K": 443, "widest_gap_cm-1": 119, "branch_groups": [{"branches": 9, "range_cm-1": [0, 261], "kinetic_energy_percent": {"Se": 65, "Zn": 33}}, {"branches": 3, "range_cm-1": [380, 543], "kinetic_energy_percent": {"Be": 95}}], "zero_point_energy_meV_per_atom": 43.0, "vibrational_free_energy_meV_per_atom": {"50 K": 43, "100 K": 39, "200 K": 24, "298 K": -1, "600 K": -119, "1000 K": -333}, "vibrational_entropy_J_per_K_mol_atoms": {"50 K": 2.8, "100 K": 9.2, "200 K": 20.4, "298 K": 28.7, "600 K": 45.0, "1000 K": 57.4}, "isochoric_heat_capacity_J_per_K_mol_atoms": {"50 K": 5.8, "100 K": 12.8, "200 K": 19.4, "298 K": 22.0, "600 K": 24.1, "1000 K": 24.6}, "isochoric_specific_heat_at_298_K_J_per_g_K": 0.378, "mean_on_site_force_constant_N_per_m": {"Zn": 114, "Be": 104, "Se": 154}, "rms_displacement_along_one_axis_at_298_K_Å": {"Zn": 0.1, "Be": 0.101, "Se": 0.084}, "rms_displacement_along_one_axis_at_0_K_Å": {"Zn": 0.046, "Be": 0.07, "Se": 0.04}, "rms_displacement_by_axis_at_298_K_Å": {"Zn": {"c": 0.097, "perpendicular to c": 0.101}, "Be": {"c": 0.1, "perpendicular to c": 0.101}, "Se": {"c": 0.084, "perpendicular to c": 0.085}}}, "structure": {"cell": {"a": 3.812, "c": 5.469}, "sites": [["Zn", "1a", 0, 0, 0], ["Be", "1c", 0.5, 0.5, 0.5], ["Se", "2g", 0, 0.5, 0.275]], "relaxed_in": "r²SCAN", "starting_structure": "a calculated one from the Open Quantum Materials Database"}, "ground_state": {"method": "r²SCAN", "program": "dft", "energy_above_hull_meV_per_atom": 27, "magnetic_order": "none"}, "notes_on_the_results": {"notes": ["The zone's boundary is listed only where a wave doubles the cell. The softest mode there has 55% of its kinetic energy on Zn and 45% on Se, and moves the atoms mostly perpendicular to c. Zn moves furthest."]}, "run_times": {"this_property": ["r²SCAN single point, 23 runs: from 9 s (4 atoms, 256 k-points) to 26 s (8 atoms, 128 k-points) on 4 vCPUs (AMD EPYC), summing to 7.0 min.", "r²SCAN single point, 21 runs (16 atoms, 64 k-points): 11 to 21 s each on 16 vCPUs (AMD EPYC), summing to 5.3 min.", "r²SCAN DFPT permittivity and Born charges with their ground state (4 atoms, 108 k-points, further k-points of its own for the field's response): 25 s on 4 vCPUs (AMD EPYC).", "phonopy, phonon spectrum and thermal properties from given force constants (4 atoms): 3 s on 4 vCPUs (Intel Xeon).", "phonopy, phonon density of states from given force constants (4 atoms): 2 s on 4 vCPUs (Intel Xeon).", "phonopy, phonon dispersion from given force constants (4 atoms): 2 s on 4 vCPUs (Intel Xeon).", "Together these used 1.9 vCPU-hours."]}}